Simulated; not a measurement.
{"series": "On fluorinated rutile SnO₂(110), with 9.3 F per nm², HL hands one L to one Sn atom, and leaves with one of the surface's halogen atoms", "what_changes": "the ligand L", "about": "These values are gathered from the members' own records, and the series may have further members that aren't given here. A pair of members is compared in the methods that have both. The methods disagree on it if two put it in opposite orders, each by more than any stated margin, and it's otherwise too close to tell if one is within that margin. Signs are counted likewise. A percentage is null where the mean size is within the margin. Agreement between methods doesn't show that they're right.", "quantities": [{"quantity": "the barrier from the lowest earlier minimum on the surface to the saddle, in eV", "methods_and_checks": ["A model of a step in thermal atomic layer etching. Materials and reagents are varied systematically, so this pair needn't be a known or workable etch. A star marks what is bound to the surface. Each gas is the one written molecule, though some would condense or form dimers, as those of Al and Ga do strongly. Plane-wave PAW DFT on slabs in the DFT code, with no zero-point terms. A learned potential proposed the structures, r²SCAN+rVV10 converged them, and any other method is a single point on those. This sort missed our check against the temperatures at which chlorosilanes begin to exchange Cl for F on fluoride powders, which tests only an order. Over 14 cases, the path's highest point over the free reagent in r²SCAN+rVV10 put 16 of 22 like pairs (73%) in the measured order, where the mark was 75% and chance gives 50%. No other reagent or sort of surface was tested. Si(CH₃)₄, which doesn't react, lay above SiCl₄ on 5 of the 5 fluorides that have both values, where the mark was 5 of 6. No single step's measured barrier was found. RPBE has no dispersion term, so can put a state that dispersion binds, as it does a large adsorbed molecule, far too high. The methods' agreement is therefore also counted without it. A search with twice the effort and another seed led DFT to a highest saddle or a product over 0.1 eV lower in 8 of 28 repeated cases (by up to 1.19 eV), and to another sort of outcome in 3. On bare oxides alone, it found a lower one in 4 of 7. "], "members": [{"member": "Br", "note": "F* + HBr → Br* + HF. H goes to a terminal F of the same Sn atom. Its own record lists a doubt.", "r²SCAN+rVV10": 0.84, "HSE06-D3(BJ)": 0.94, "rev-vdW-DF2": 0.83, "RPBE": 1.09}, {"member": "Cl", "note": "F* + HCl → Cl* + HF. H goes to a terminal F of the same Sn atom. Its own record lists a doubt.", "r²SCAN+rVV10": 0.86, "HSE06-D3(BJ)": 0.97, "rev-vdW-DF2": 0.84, "RPBE": 1.11}, {"member": "acac", "note": "F* + Hacac → acac* + HF. acac is acetylacetonate. H goes to a terminal F of the same Sn atom. The gap all but closes on the way. No path was found."}, {"member": "hfac", "note": "F* + Hhfac → hfac* + HF. hfac is hexafluoroacetylacetonate. H goes to a terminal F of the same Sn atom. In r²SCAN+rVV10 this path's own products lie 0.2 eV above the saddle. The gap all but closes on the way. Its own record lists a doubt.", "r²SCAN+rVV10": 0.95, "HSE06-D3(BJ)": 1.05, "rev-vdW-DF2": 0.97, "RPBE": 1.51}], "agreement": {"margin": 0.03, "all methods but RPBE": {"on_each_member's_sign": {"agree": 3, "disagree": 0}, "on_each_pair's_order": {"agree": 2, "disagree": 0, "too_close_to_tell": 1}}, "all methods": {"on_each_member's_sign": {"agree": 3, "disagree": 0}, "on_each_pair's_order": {"agree": 2, "disagree": 0, "too_close_to_tell": 1}}, "HSE06-D3(BJ) against r²SCAN+rVV10": {"on_each_member's_sign": {"agree": 3, "disagree": 0}, "on_each_pair's_order": {"agree": 2, "disagree": 0, "too_close_to_tell": 1}, "mean_difference": 0.103, "mean_absolute_difference_as_percent_of_the_mean_size": 11.7, "mean_absolute_difference_in_changes_between_members_as_percent_of_their_mean_size": 9.1}, "rev-vdW-DF2 against r²SCAN+rVV10": {"on_each_member's_sign": {"agree": 3, "disagree": 0}, "on_each_pair's_order": {"agree": 2, "disagree": 0, "too_close_to_tell": 1}, "mean_difference": -0.00333, "mean_absolute_difference_as_percent_of_the_mean_size": 1.9, "mean_absolute_difference_in_changes_between_members_as_percent_of_their_mean_size": 36.4}, "RPBE against r²SCAN+rVV10": {"on_each_member's_sign": {"agree": 3, "disagree": 0}, "on_each_pair's_order": {"agree": 2, "disagree": 0, "too_close_to_tell": 1}, "mean_difference": 0.353, "mean_absolute_difference_as_percent_of_the_mean_size": 40.0, "mean_absolute_difference_in_changes_between_members_as_percent_of_their_mean_size": 281.8}}}, {"quantity": "the largest rise on the whole way from the reactants to the products, any desorption included, in eV", "methods_and_checks": ["A model of a step in thermal atomic layer etching. Materials and reagents are varied systematically, so this pair needn't be a known or workable etch. A star marks what is bound to the surface. Each gas is the one written molecule, though some would condense or form dimers, as those of Al and Ga do strongly. Plane-wave PAW DFT on slabs in the DFT code, with no zero-point terms. A learned potential proposed the structures, r²SCAN+rVV10 converged them, and any other method is a single point on those. This sort missed our check against the temperatures at which chlorosilanes begin to exchange Cl for F on fluoride powders, which tests only an order. Over 14 cases, the path's highest point over the free reagent in r²SCAN+rVV10 put 16 of 22 like pairs (73%) in the measured order, where the mark was 75% and chance gives 50%. No other reagent or sort of surface was tested. Si(CH₃)₄, which doesn't react, lay above SiCl₄ on 5 of the 5 fluorides that have both values, where the mark was 5 of 6. No single step's measured barrier was found. RPBE has no dispersion term, so can put a state that dispersion binds, as it does a large adsorbed molecule, far too high. The methods' agreement is therefore also counted without it. A search with twice the effort and another seed led DFT to a highest saddle or a product over 0.1 eV lower in 8 of 28 repeated cases (by up to 1.19 eV), and to another sort of outcome in 3. On bare oxides alone, it found a lower one in 4 of 7. "], "members": [{"member": "Br", "note": "F* + HBr → Br* + HF. H goes to a terminal F of the same Sn atom. Its own record lists a doubt.", "r²SCAN+rVV10": 0.84, "HSE06-D3(BJ)": 0.94, "rev-vdW-DF2": 0.83, "RPBE": 1.09}, {"member": "Cl", "note": "F* + HCl → Cl* + HF. H goes to a terminal F of the same Sn atom. Its own record lists a doubt.", "r²SCAN+rVV10": 0.86, "HSE06-D3(BJ)": 0.97, "rev-vdW-DF2": 0.84, "RPBE": 1.14}, {"member": "acac", "note": "F* + Hacac → acac* + HF. acac is acetylacetonate. H goes to a terminal F of the same Sn atom. The gap all but closes on the way. No path was found."}, {"member": "hfac", "note": "F* + Hhfac → hfac* + HF. hfac is hexafluoroacetylacetonate. H goes to a terminal F of the same Sn atom. In r²SCAN+rVV10 this path's own products lie 0.2 eV above the saddle. The gap all but closes on the way. Its rise runs up to a product that has a lower form."}], "agreement": {"margin": 0.03, "all methods but RPBE": {"on_each_member's_sign": {"agree": 2, "disagree": 0}, "on_each_pair's_order": {"agree": 0, "disagree": 0, "too_close_to_tell": 1}}, "all methods": {"on_each_member's_sign": {"agree": 2, "disagree": 0}, "on_each_pair's_order": {"agree": 0, "disagree": 0, "too_close_to_tell": 1}}, "HSE06-D3(BJ) against r²SCAN+rVV10": {"on_each_member's_sign": {"agree": 2, "disagree": 0}, "on_each_pair's_order": {"agree": 0, "disagree": 0, "too_close_to_tell": 1}, "mean_difference": 0.105, "mean_absolute_difference_as_percent_of_the_mean_size": 12.4, "mean_absolute_difference_in_changes_between_members_as_percent_of_their_mean_size": null}, "rev-vdW-DF2 against r²SCAN+rVV10": {"on_each_member's_sign": {"agree": 2, "disagree": 0}, "on_each_pair's_order": {"agree": 0, "disagree": 0, "too_close_to_tell": 1}, "mean_difference": -0.015, "mean_absolute_difference_as_percent_of_the_mean_size": 1.8, "mean_absolute_difference_in_changes_between_members_as_percent_of_their_mean_size": null}, "RPBE against r²SCAN+rVV10": {"on_each_member's_sign": {"agree": 2, "disagree": 0}, "on_each_pair's_order": {"agree": 0, "disagree": 0, "too_close_to_tell": 1}, "mean_difference": 0.265, "mean_absolute_difference_as_percent_of_the_mean_size": 31.2, "mean_absolute_difference_in_changes_between_members_as_percent_of_their_mean_size": null}}}, {"quantity": "the saddle's energy from the gas, in eV", "methods_and_checks": ["A model of a step in thermal atomic layer etching. Materials and reagents are varied systematically, so this pair needn't be a known or workable etch. A star marks what is bound to the surface. Each gas is the one written molecule, though some would condense or form dimers, as those of Al and Ga do strongly. Plane-wave PAW DFT on slabs in the DFT code, with no zero-point terms. A learned potential proposed the structures, r²SCAN+rVV10 converged them, and any other method is a single point on those. This sort missed our check against the temperatures at which chlorosilanes begin to exchange Cl for F on fluoride powders, which tests only an order. Over 14 cases, the path's highest point over the free reagent in r²SCAN+rVV10 put 16 of 22 like pairs (73%) in the measured order, where the mark was 75% and chance gives 50%. No other reagent or sort of surface was tested. Si(CH₃)₄, which doesn't react, lay above SiCl₄ on 5 of the 5 fluorides that have both values, where the mark was 5 of 6. No single step's measured barrier was found. RPBE has no dispersion term, so can put a state that dispersion binds, as it does a large adsorbed molecule, far too high. The methods' agreement is therefore also counted without it. A search with twice the effort and another seed led DFT to a highest saddle or a product over 0.1 eV lower in 8 of 28 repeated cases (by up to 1.19 eV), and to another sort of outcome in 3. On bare oxides alone, it found a lower one in 4 of 7. "], "members": [{"member": "Br", "note": "F* + HBr → Br* + HF. H goes to a terminal F of the same Sn atom. Its own record lists a doubt.", "r²SCAN+rVV10": 0.5, "HSE06-D3(BJ)": 0.59, "rev-vdW-DF2": 0.5, "RPBE": 1.1}, {"member": "Cl", "note": "F* + HCl → Cl* + HF. H goes to a terminal F of the same Sn atom. Its own record lists a doubt.", "r²SCAN+rVV10": 0.53, "HSE06-D3(BJ)": 0.65, "rev-vdW-DF2": 0.56, "RPBE": 1.14}, {"member": "acac", "note": "F* + Hacac → acac* + HF. acac is acetylacetonate. H goes to a terminal F of the same Sn atom. The gap all but closes on the way. No path was found."}, {"member": "hfac", "note": "F* + Hhfac → hfac* + HF. hfac is hexafluoroacetylacetonate. H goes to a terminal F of the same Sn atom. In r²SCAN+rVV10 this path's own products lie 0.2 eV above the saddle. The gap all but closes on the way. Its own record lists a doubt.", "r²SCAN+rVV10": 0.25, "HSE06-D3(BJ)": 0.52, "rev-vdW-DF2": 0.52, "RPBE": 1.85}], "agreement": {"margin": 0.03, "all methods but RPBE": {"on_each_member's_sign": {"agree": 3, "disagree": 0}, "on_each_pair's_order": {"agree": 1, "disagree": 0, "too_close_to_tell": 2}}, "all methods": {"on_each_member's_sign": {"agree": 3, "disagree": 0}, "on_each_pair's_order": {"agree": 0, "disagree": 2, "too_close_to_tell": 1}}, "HSE06-D3(BJ) against r²SCAN+rVV10": {"on_each_member's_sign": {"agree": 3, "disagree": 0}, "on_each_pair's_order": {"agree": 2, "disagree": 0, "too_close_to_tell": 1}, "mean_difference": 0.16, "mean_absolute_difference_as_percent_of_the_mean_size": 37.5, "mean_absolute_difference_in_changes_between_members_as_percent_of_their_mean_size": 64.3}, "rev-vdW-DF2 against r²SCAN+rVV10": {"on_each_member's_sign": {"agree": 3, "disagree": 0}, "on_each_pair's_order": {"agree": 1, "disagree": 0, "too_close_to_tell": 2}, "mean_difference": 0.1, "mean_absolute_difference_as_percent_of_the_mean_size": 23.4, "mean_absolute_difference_in_changes_between_members_as_percent_of_their_mean_size": 96.4}, "RPBE against r²SCAN+rVV10": {"on_each_member's_sign": {"agree": 3, "disagree": 0}, "on_each_pair's_order": {"agree": 0, "disagree": 2, "too_close_to_tell": 1}, "mean_difference": 0.937, "mean_absolute_difference_as_percent_of_the_mean_size": 219.5, "mean_absolute_difference_in_changes_between_members_as_percent_of_their_mean_size": 357.1}}}, {"quantity": "the adsorption energy, in eV", "methods_and_checks": ["A model of a step in thermal atomic layer etching. Materials and reagents are varied systematically, so this pair needn't be a known or workable etch. A star marks what is bound to the surface. Each gas is the one written molecule, though some would condense or form dimers, as those of Al and Ga do strongly. Plane-wave PAW DFT on slabs in the DFT code, with no zero-point terms. A learned potential proposed the structures, r²SCAN+rVV10 converged them, and any other method is a single point on those. This sort missed our check against the temperatures at which chlorosilanes begin to exchange Cl for F on fluoride powders, which tests only an order. Over 14 cases, the path's highest point over the free reagent in r²SCAN+rVV10 put 16 of 22 like pairs (73%) in the measured order, where the mark was 75% and chance gives 50%. No other reagent or sort of surface was tested. Si(CH₃)₄, which doesn't react, lay above SiCl₄ on 5 of the 5 fluorides that have both values, where the mark was 5 of 6. No single step's measured barrier was found. RPBE has no dispersion term, so can put a state that dispersion binds, as it does a large adsorbed molecule, far too high. The methods' agreement is therefore also counted without it. A search with twice the effort and another seed led DFT to a highest saddle or a product over 0.1 eV lower in 8 of 28 repeated cases (by up to 1.19 eV), and to another sort of outcome in 3. On bare oxides alone, it found a lower one in 4 of 7. "], "members": [{"member": "Br", "note": "F* + HBr → Br* + HF. Its own record lists a doubt.", "r²SCAN+rVV10": -0.34, "HSE06-D3(BJ)": -0.35, "rev-vdW-DF2": -0.32, "RPBE": 0.01}, {"member": "Cl", "note": "F* + HCl → Cl* + HF. Its own record lists a doubt.", "r²SCAN+rVV10": -0.34, "HSE06-D3(BJ)": -0.32, "rev-vdW-DF2": -0.28, "RPBE": 0.03}, {"member": "acac", "note": "F* + Hacac → acac* + HF. acac is acetylacetonate. The gap all but closes on the way. Its own record lists a doubt.", "r²SCAN+rVV10": -1.02, "HSE06-D3(BJ)": -0.85, "rev-vdW-DF2": -0.76, "RPBE": 0.3}, {"member": "hfac", "note": "F* + Hhfac → hfac* + HF. hfac is hexafluoroacetylacetonate. The gap all but closes on the way. Its own record lists a doubt.", "r²SCAN+rVV10": -0.7, "HSE06-D3(BJ)": -0.53, "rev-vdW-DF2": -0.46, "RPBE": 0.35}], "agreement": {"margin": 0.03, "all methods but RPBE": {"on_each_member's_sign": {"agree": 4, "disagree": 0}, "on_each_pair's_order": {"agree": 5, "disagree": 0, "too_close_to_tell": 1}}, "all methods": {"on_each_member's_sign": {"agree": 0, "disagree": 2, "too_close_to_tell": 2}, "on_each_pair's_order": {"agree": 1, "disagree": 4, "too_close_to_tell": 1}}, "HSE06-D3(BJ) against r²SCAN+rVV10": {"on_each_member's_sign": {"agree": 4, "disagree": 0}, "on_each_pair's_order": {"agree": 5, "disagree": 0, "too_close_to_tell": 1}, "mean_difference": 0.0875, "mean_absolute_difference_as_percent_of_the_mean_size": 15.4, "mean_absolute_difference_in_changes_between_members_as_percent_of_their_mean_size": 28.8}, "rev-vdW-DF2 against r²SCAN+rVV10": {"on_each_member's_sign": {"agree": 4, "disagree": 0}, "on_each_pair's_order": {"agree": 5, "disagree": 0, "too_close_to_tell": 1}, "mean_difference": 0.145, "mean_absolute_difference_as_percent_of_the_mean_size": 24.2, "mean_absolute_difference_in_changes_between_members_as_percent_of_their_mean_size": 37.5}, "RPBE against r²SCAN+rVV10": {"on_each_member's_sign": {"agree": 0, "disagree": 2, "too_close_to_tell": 2}, "on_each_pair's_order": {"agree": 1, "disagree": 4, "too_close_to_tell": 1}, "mean_difference": 0.772, "mean_absolute_difference_as_percent_of_the_mean_size": 128.8, "mean_absolute_difference_in_changes_between_members_as_percent_of_their_mean_size": 149.6}}}, {"quantity": "the reaction energy, in eV", "methods_and_checks": ["A model of a step in thermal atomic layer etching. Materials and reagents are varied systematically, so this pair needn't be a known or workable etch. A star marks what is bound to the surface. Each gas is the one written molecule, though some would condense or form dimers, as those of Al and Ga do strongly. Plane-wave PAW DFT on slabs in the DFT code, with no zero-point terms. A learned potential proposed the structures, r²SCAN+rVV10 converged them, and any other method is a single point on those. This sort missed our check against the temperatures at which chlorosilanes begin to exchange Cl for F on fluoride powders, which tests only an order. Over 14 cases, the path's highest point over the free reagent in r²SCAN+rVV10 put 16 of 22 like pairs (73%) in the measured order, where the mark was 75% and chance gives 50%. No other reagent or sort of surface was tested. Si(CH₃)₄, which doesn't react, lay above SiCl₄ on 5 of the 5 fluorides that have both values, where the mark was 5 of 6. No single step's measured barrier was found. RPBE has no dispersion term, so can put a state that dispersion binds, as it does a large adsorbed molecule, far too high. The methods' agreement is therefore also counted without it. A search with twice the effort and another seed led DFT to a highest saddle or a product over 0.1 eV lower in 8 of 28 repeated cases (by up to 1.19 eV), and to another sort of outcome in 3. On bare oxides alone, it found a lower one in 4 of 7. "], "members": [{"member": "Br", "note": "F* + HBr → Br* + HF. Its own record lists a doubt.", "r²SCAN+rVV10": -0.37, "HSE06-D3(BJ)": -0.58, "rev-vdW-DF2": -0.41, "RPBE": -0.19}, {"member": "Cl", "note": "F* + HCl → Cl* + HF. Its own record lists a doubt.", "r²SCAN+rVV10": -0.22, "HSE06-D3(BJ)": -0.38, "rev-vdW-DF2": -0.25, "RPBE": -0.08}, {"member": "acac", "note": "F* + Hacac → acac* + HF. acac is acetylacetonate. The gap all but closes on the way. The surface after is in the lowest form that was found with the ligand on that atom, and not the path's own. Its own record lists a doubt.", "r²SCAN+rVV10": 0.04, "rev-vdW-DF2": 0.17, "HSE06-D3(BJ)": 0.05}, {"member": "hfac", "note": "F* + Hhfac → hfac* + HF. hfac is hexafluoroacetylacetonate. The gap all but closes on the way. The surface after is in the lowest form that was found with the ligand on that atom, and not the path's own. Its own record lists a doubt.", "r²SCAN+rVV10": 0.27, "rev-vdW-DF2": 0.42, "RPBE": 1.44, "HSE06-D3(BJ)": 0.39}]}]}